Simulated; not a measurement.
{"formula": "Pb3P2S8", "space_group": "P2_13", "property": "surface energy and band edges", "of": {"face": "(1 1 0)", "termination": "S, with half a plane of Pb2S4 at 1.34 Å, S at 1.48 Å, P at 1.67 Å, S at 1.93 Å, Pb at 2.27 Å, Pb at 2.38 Å and S at 2.63 Å beneath it as cut"}, "method": {"name": "r²SCAN+rVV10 on a slab, with HSE06 for the band edges that are marked so", "program": "dft", "known_error": "In our tests on ten faces, ionisation energies were on average 0.4 eV off in HSE06 and 0.8 in r²SCAN, and up to 1.1 and 1.7 too low (MgO), and seven faces' affinities 0.3 and 0.4 eV off on average, and up to 0.9 and 1.2; the surface energy is untested."}, "notes": ["The band edges are the crystal's own, and leave out the face's states in the gap.", "The cut isn't flat, but goes round some atoms.", "The cut breaks 9.5 Pb–S (2.96 to 3.15 Å) bonds per nm², for the two new faces together.", "The slab is bare and stoichiometric. A learned potential (PET-OMat) chose its cut and starting positions, from which r²SCAN+rVV10 relaxed it, with its middle held. A reconstruction may have been missed.", "The remaining notes are on the crystal's structure and ground state.", "The gap in r²SCAN+rVV10 is typically 20 to 30% too narrow, by our tests.", "With spin–orbit coupling a gap in r²SCAN+rVV10 is usually too narrow, so it needn't be nearer the real one than the gap without."], "caution": "The crystal's structure or ground state is in some doubt; see the notes after the results.", "values": {"surface_energy_J_per_m2": 0.37, "ionisation_energy_eV": 6.05, "electron_affinity_eV": 3.58, "ionisation_energy_hse06_eV": 6.39, "electron_affinity_hse06_eV": 3.39, "gap_at_face_eV": 2.26, "filled_surface_states_above_valence_top_eV": 0.21, "tensile_surface_stress_averaged_over_directions_N_per_m": -0.1, "outer_atoms_move_out_from_slab_middle_A": {"S": 0.05}}, "structure": {"cell": {"a": 10.931}, "sites": [["Pb", "12b", 0.0071, 0.2753, 0.8878], ["P", "4a", 0.4014, 0.4014, 0.4014], ["P", "4a", 0.6765, 0.6765, 0.6765], ["S", "4a", 0.2936, 0.2936, 0.2936], ["S", "4a", 0.7864, 0.7864, 0.7864], ["S", "12b", 0.0081, 0.745, 0.342], ["S", "12b", 0.0197, 0.701, 0.0377]], "relaxed_in": "r²SCAN+rVV10", "starting_structure": "a calculated one from the Materials Project", "slab": {"atoms": 156, "thickness_A": 23.2, "surface_cell": {"a": 10.93, "b": 15.46, "gamma": 90.0}}}, "ground_state": {"method": "r²SCAN+rVV10", "program": "dft", "energy_above_hull_meV_per_atom": 0, "magnetic_order": "none"}, "notes_on_the_results": {"notes": ["The values leave out spin–orbit coupling, which takes the crystal's gap from 2.47 to 2.07 eV, and can move both band edges.", "Another cut of this face gives 0.39 J/m².", "The remaining notes are on the crystal's structure and ground state.", "The ground state's band edges weren't searched for again with spin–orbit coupling, so its gap with that may be too wide."]}, "run_times": {"this_property": ["The learned potential PET-OMat, first guess at the structure, which DFT may not use (52 atoms): 9 s on 4 vCPUs (AMD EPYC).", "The learned potential PET-OMat, screening and relaxations of candidate slabs, 5 runs: from 10 s (at most 128 atoms) to 5.3 min (at most 200 atoms, 4 faces) on 16 vCPUs (Intel Xeon), summing to 15 min.", "r²SCAN+rVV10 relaxation in a fixed cell, 10 runs (cell with vacuum): from 95 s (52 atoms, 4 k-points, 9 steps) to 10 min (156 atoms, 4 k-points, 11 steps) on 16 vCPUs (Intel Xeon), summing to 57 min.", "r²SCAN+rVV10 single point, 16 runs: from 18 s (52 atoms, 12 k-points) to 4.7 min (260 atoms, 2 k-points, cell with vacuum) on 16 vCPUs, summing to 24 min.", "r²SCAN+rVV10 single point with band energies, 7 runs: from 12 s (52 atoms, 2×2×2 k-mesh, bands at 1 k-point) to 15 min (260 atoms, 2 k-points, bands at 9 k-points, cell with vacuum) on 16 vCPUs (Intel Xeon), summing to 48 min.", "HSE06 single point with band energies (52 atoms, 4 k-points, bands at 3 k-points): 93 s on 32 vCPUs (Intel Xeon).", "HSE06 single point, 3 runs (cell with vacuum): from 2.5 min (52 atoms, 4 k-points) to 7.2 min (104 atoms, 2 k-points) on 16 vCPUs (Intel Xeon), summing to 14 min.", "Together these used 43 vCPU-hours.", "These runs were for 5 cuts of its faces together."]}}